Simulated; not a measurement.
{"material": "amorphous Al₇₉Si₁₆Ti₅ oxide", "family": "silicate glasses and oxynitrides", "design": {"base": "Al", "second": "Si", "second_percent": 16, "third": "Ti", "third_percent": 5, "fourth": null, "fourth_percent": 0, "nitrogen": 0}, "nominal_atomic_percent": {"Al": 30.33, "O": 61.61, "Si": 6.14, "Ti": 1.92}, "method": "One cell of this glass, which learned potentials quenched from the melt and DFT then relaxed. One cell's values scatter about the glass's. Springs kept the hot anions from pairing. So fast a quench leaves more disorder than a real glass has, and the composition may really crystallise or unmix. VASP then calculated the cells in r²SCAN+rVV10 at one k-point, without spin. A cell counts as relaxed if no force is over 0.15 eV/Å. A learned potential proposes how the ions follow a strain or a field, and directions in which it slides are pinned. That can leave one cell's modulus a fifth too high. The moduli are Voigt's averages, an upper bound. Neighbours are counted within 1.32 times the cation's usual distance to its three nearest anions, and their means are over the cations. The mean bond length averages each kind of bond's median. The formation energy is from the elements' crystals and molecules, whose runs had their own cutoff and k-meshes, with no correction. The electrons' responses are plain r²SCAN's. The spectrum is of independent electrons on a finer mesh, with the empty bands raised by HSE06's shift. Tauc's line is fitted where α is 30,000 to 200,000 per cm, and no gap is given where it ends well below the cells' lowest transitions. The index is at 633 nm, from ε∞ in a finite field, with that spectrum's dispersion.", "check_against_measurements": {"summary": "Against measurements on dense films and bulk glasses of oxides and oxynitrides, this method's mean error, and its root-mean-square error in a change, were: density 1% low and 5% (45 cases); Young's modulus 18% low and 21% (29 cases); index 1% high and 3% (34 cases); dielectric constant κ 3% low and 37% (76 cases); Tauc gap 13% low and 23% (31 cases, and 1 with no value). Over amorphous materials of all sorts, they were 1% high and 2% for 50 bond lengths, and 1% high and 13% for 53 coordination numbers. No formation energy or thermal conductivity was compared.", "properties": {"density": {"bar": "met", "least_change_taken_as_resolved": "12%"}, "Young's modulus": {"bar": "missed, with an error in a change of 21% (23% among films), against a bar of 11% and 64% for predicting no change", "least_change_taken_as_resolved": "26%"}, "refractive index": {"bar": "missed, with an error in a change of 4.1% among films, against a bar of 3.5% and 19% for predicting no change", "least_change_taken_as_resolved": "7%"}, "dielectric constant κ": {"bar": "missed, with an error in a change of 37% (45% among films), against a bar of 15% and 90% for predicting no change", "least_change_taken_as_resolved": "45%"}, "Tauc gap": {"bar": "missed, with an error in a change of 23%, against a bar of 9% and 39% for predicting no change", "least_change_taken_as_resolved": "26%"}, "mean bond length": {"bar": "missed, with an error in a change of 2.7% among films, against a bar of 2% and 22% for predicting no change", "least_change_taken_as_resolved": "4%"}, "mean coordination number": {"bar": "missed, with an error in a change of 13% (15% among films), against a bar of 10% and 69% for predicting no change", "least_change_taken_as_resolved": "17%"}}}, "atoms_in_the_cell": {"Al": 30, "O": 61, "Si": 6, "Ti": 2}, "density_g_per_cm3": 3.113, "youngs_modulus_gpa": 122.882, "mean_coordination": 4.447, "mean_bond_length_angstrom": 1.787, "formation_energy_ev_per_atom": -3.166, "static_dielectric_constant": 9.357, "refractive_index": 1.688, "tauc_gap_ev": 4.576, "bulk_modulus_gpa": 87.316, "shear_modulus_gpa": 48.553, "electronic_dielectric_constant": 2.801, "hse06_gap_between_levels_at_gamma_ev": 5.279, "failures": [], "structure_from_the_learned_potential": {"cubic_cell_side_angstrom": 10.313, "positions_angstrom": {"Al": [[6.554, 2.986, 7.054], [5.5, 5.096, 1.698], [8.893, 5.017, 4.777], [3.285, 9.039, 1.123], [9.454, 8.974, 1.323], [1.07, 6.9, 10.251], [6.425, 9.441, 10.037], [5.877, 6.226, 5.159], [0.406, 7.524, 3.207], [1.159, 3.696, 9.399], [7.784, 0.576, 7.686], [1.219, 2.834, 2.456], [7.408, 7.348, 3.297], [2.177, 5.265, 1.736], [9.768, 3.161, 6.929], [5.498, 5.464, 8.216], [2.311, 5.742, 7.514], [4.749, 0.212, 7.008], [9.226, 1.663, 2.971], [3.919, 7.928, 9.094], [7.068, 7.68, 7.79], [3.837, 6.884, 3.444], [3.71, 2.837, 8.216], [0.731, 10.176, 3.944], [4.534, 3.692, 4.512], [5.033, 9.275, 3.851], [7.034, 3.23, 3.783], [9.534, 5.699, 8.1], [9.707, 8.955, 8.53], [7.43, 6.829, 0.305]], "O": [[5.502, 7.515, 4.005], [6.116, 3.209, 5.302], [6.075, 4.478, 0.168], [3.886, 6.257, 8.431], [7.359, 1.865, 2.722], [8.955, 0.254, 9.05], [2.007, 0.17, 5.251], [6.126, 6.547, 6.808], [3.699, 8.604, 2.803], [1.662, 4.407, 3.273], [0.76, 1.561, 3.484], [2.577, 7.873, 10.258], [10.205, 8.28, 10.153], [8.976, 7.698, 2.528], [3.344, 1.485, 7.052], [8.105, 2.766, 10.056], [8.728, 9.725, 6.71], [4.825, 1.647, 1.996], [6.582, 0.696, 0.374], [1.071, 6.668, 1.759], [8.262, 2.229, 7.007], [3.816, 9.232, 7.846], [0.135, 8.618, 4.894], [2.802, 0.367, 1.025], [4.042, 2.142, 9.745], [2.463, 7.332, 6.568], [9.232, 0.421, 1.504], [9.934, 2.827, 1.698], [4.816, 8.809, 0.08], [9.159, 0.29, 4.231], [0.927, 9.292, 7.772], [9.208, 4.862, 6.457], [4.953, 3.856, 7.515], [7.762, 8.529, 0.422], [6.303, 6.844, 9.214], [8.506, 5.522, 10.024], [10.22, 5.982, 4.217], [7.733, 8.3, 4.796], [1.514, 4.998, 0.176], [8.745, 3.39, 4.119], [6.07, 1.297, 7.476], [4.357, 5.444, 4.735], [5.601, 3.941, 3.008], [7.368, 5.741, 4.319], [6.65, 9.337, 8.236], [3.189, 2.636, 4.762], [0.857, 6.342, 8.477], [10.001, 3.973, 8.496], [3.875, 5.797, 1.98], [2.425, 3.993, 8.234], [6.655, 6.45, 1.851], [1.738, 4.956, 5.981], [0.753, 9.149, 2.492], [2.163, 6.832, 4.004], [8.783, 7.381, 7.954], [4.787, 9.935, 5.394], [6.23, 9.846, 2.753], [2.669, 2.995, 1.507], [7.137, 4.399, 8.176], [0.857, 2.331, 6.286], [0.828, 2.017, 9.8]], "Si": [[2.263, 1.753, 5.764], [3.58, 1.759, 0.915], [6.27, 0.917, 1.914], [1.443, 5.469, 4.539], [7.529, 4.201, 9.759], [8.937, 9.279, 5.173]], "Ti": [[9.512, 1.633, 0.086], [2.227, 9.021, 6.678]]}}, "structure_relaxed_by_dft": {"cubic_cell_side_angstrom": 10.302, "positions_angstrom": {"Al": [[6.551, 2.986, 7.048], [5.489, 5.091, 1.696], [8.884, 5.013, 4.766], [3.263, 9.029, 1.124], [9.443, 8.962, 1.313], [1.067, 6.888, 10.237], [6.412, 9.432, 10.031], [5.866, 6.215, 5.15], [0.399, 7.513, 3.2], [1.162, 3.689, 9.386], [7.782, 0.58, 7.686], [1.214, 2.835, 2.458], [7.392, 7.347, 3.29], [2.176, 5.253, 1.728], [9.758, 3.158, 6.923], [5.489, 5.456, 8.206], [2.309, 5.741, 7.509], [4.76, 0.201, 7.021], [9.211, 1.656, 2.964], [3.929, 7.909, 9.099], [7.051, 7.673, 7.775], [3.828, 6.884, 3.439], [3.707, 2.831, 8.205], [0.737, 10.156, 3.935], [4.527, 3.691, 4.509], [5.027, 9.265, 3.849], [7.027, 3.218, 3.775], [9.521, 5.694, 8.086], [9.701, 8.943, 8.512], [7.419, 6.826, 0.303]], "O": [[5.491, 7.504, 3.994], [6.114, 3.205, 5.296], [6.069, 4.479, 0.166], [3.878, 6.242, 8.431], [7.348, 1.86, 2.713], [8.952, 0.251, 9.045], [1.998, 0.166, 5.244], [6.112, 6.537, 6.799], [3.691, 8.606, 2.802], [1.661, 4.403, 3.27], [0.761, 1.549, 3.469], [2.574, 7.86, 10.245], [10.192, 8.266, 10.135], [8.96, 7.696, 2.528], [3.341, 1.469, 7.052], [8.093, 2.76, 10.044], [8.729, 9.714, 6.71], [4.806, 1.63, 2.009], [6.569, 0.704, 0.367], [1.058, 6.651, 1.754], [8.256, 2.226, 7.006], [3.832, 9.214, 7.861], [0.121, 8.603, 4.872], [2.787, 0.368, 1.002], [4.049, 2.156, 9.74], [2.481, 7.333, 6.572], [9.225, 0.419, 1.5], [9.921, 2.826, 1.688], [4.81, 8.797, 0.102], [9.144, 0.294, 4.226], [0.94, 9.283, 7.768], [9.198, 4.857, 6.447], [4.949, 3.851, 7.503], [7.75, 8.526, 0.421], [6.29, 6.841, 9.203], [8.5, 5.524, 10.009], [10.208, 5.978, 4.209], [7.706, 8.302, 4.791], [1.518, 4.992, 0.166], [8.74, 3.387, 4.104], [6.068, 1.3, 7.479], [4.341, 5.44, 4.728], [5.596, 3.937, 3.005], [7.361, 5.745, 4.313], [6.641, 9.331, 8.23], [3.192, 2.623, 4.756], [0.854, 6.337, 8.464], [9.988, 3.968, 8.491], [3.87, 5.795, 1.979], [2.421, 3.984, 8.216], [6.647, 6.444, 1.85], [1.739, 4.958, 5.98], [0.756, 9.136, 2.477], [2.157, 6.836, 3.996], [8.768, 7.374, 7.944], [4.778, 9.908, 5.403], [6.234, 9.827, 2.752], [2.665, 3.0, 1.509], [7.133, 4.399, 8.161], [0.856, 2.33, 6.28], [0.844, 2.009, 9.787]], "Si": [[2.263, 1.743, 5.761], [3.571, 1.76, 0.915], [6.258, 0.911, 1.911], [1.444, 5.47, 4.535], [7.523, 4.197, 9.745], [8.922, 9.271, 5.167]], "Ti": [[9.512, 1.632, 0.08], [2.255, 9.027, 6.689]]}}, "run_times": ["melt and quench on the learned potential PET-MAD-S 1.6 (with VASP's single points, to correct its pressure), 6 runs (99 atoms): 2,745 to 4,813 s each on 4 vCPUs (Intel Xeon).", "r²SCAN+rVV10 relaxation in VASP, 6 runs (99 atoms): 193 to 397 s each on 16 vCPUs (AMD EPYC, Intel Xeon).", "r²SCAN response to a field in VASP, 4 runs (99 atoms): 474 to 1,323 s each on 16 vCPUs (AMD EPYC, Intel Xeon).", "r²SCAN+rVV10 force constants in VASP, 4 runs (99 atoms): 587 to 740 s each on 16 vCPUs (AMD EPYC, Intel Xeon).", "r²SCAN+rVV10 elastic constants in VASP, 6 runs (99 atoms): 577 to 1,701 s each on 16 vCPUs (AMD EPYC, Intel Xeon).", "HSE06 levels in VASP, 4 runs (99 atoms): 93 to 198 s each on 16 vCPUs (AMD EPYC, Intel Xeon).", "r²SCAN optical spectrum in VASP, 4 runs (99 atoms): 260 to 344 s each on 16 vCPUs (Intel Xeon)."]}